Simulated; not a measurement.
{"formula": "ThCoGe", "space_group": "Cmcm", "property": "magnetic ground state among collinear orders", "method": {"name": "r²SCAN", "program": "dft", "known_error": "On metals of V to Ni other than oxides and halides in our tests, it told rightly whether a magnet has a net moment or is an antiferromagnet in 82 of 96, made strong magnets' net moments 14% too large on average, and gave moments to 13 of 22 that have no magnetic order. Its competing phases and elements may have used any of our builds. Put on one zero, their energies agreed within 0.13 meV per atom in nine of ten, but about one magnetic run in fifty ended in another state."}, "notes": ["The moments are spins alone, and a site's is that within a sphere whose radius is about 0.4 of its atom's shortest bond.", "The values with spin–orbit coupling rest on a further run, with no atom moved and the spins started along c. All the others leave it out.", "Moments that are too large can reverse the polarisation's sign, as they do in iron.", "r²SCAN puts the magnetic metals Cr, Fe and Co too low in energy beside many of their compounds, so one that has been made can seem unstable, most of all where that element is among its competing phases.", "In our tests r²SCAN made most magnetic metals' net moments too large, a few by over half. A weak moment can be several times too large, and even a large one may not be real."], "caution": "Some of these results are doubtful; see the notes after them.", "structure": {"cell": {"a": 4.056, "b": 7.346, "c": 8.03}, "sites": [["Th", "4a", 0, 0, 0], ["Co", "4c", 0, 0.3505, 0.25], ["Ge", "4c", 0, 0.6754, 0.25]], "relaxed_in": "r²SCAN", "starting_structure": "a calculated one, made by putting other elements into a structure from the Materials Project or the Crystallography Open Database and relaxing it with the learned potential PET-OMat"}, "values": {"magnetic_order": "ferromagnetic", "kind_of_order_is_decided_in_this_method": true, "net_moment_μB_per_formula_unit": 0.79, "magnetisation_T": 0.15, "site_moments_μB": {"Th": -0.1, "Co": 0.98, "Ge": 0.04}, "spin_polarisation_at_fermi_level_percent": -50, "with_spin_orbit": {"sizes_of_spin_moments_μB": {"Co": 0.98}, "net_spin_moment_μB_per_formula_unit": 0.79}, "without_it_on_the_same_k_points": {"sizes_of_spin_moments_μB": {"Co": 1.0}, "net_spin_moment_μB_per_formula_unit": 0.8}, "list_of_orders": [{"order": "parallel spins", "energy_meV_per_magnetic_atom": 0}, {"order": "spins opposed in none of the Co–Co pairs at 4.04 Å, none at 4.20 Å, half at 4.57 Å and half at 6.58 Å", "energy_meV_per_magnetic_atom": 19.8}, {"order": "spins opposed in all of the Co–Co pairs at 4.04 Å, half at 4.20 Å, all at 4.57 Å and none at 6.58 Å", "energy_meV_per_magnetic_atom": 28}, {"order": "spins opposed in none of the Co–Co pairs at 4.04 Å, half at 4.20 Å, 1/4 at 4.57 Å and 3/4 at 6.58 Å", "energy_meV_per_magnetic_atom": 28}]}, "ground_state": {"method": "r²SCAN", "program": "dft", "energy_above_hull_meV_per_atom": 39}, "notes_on_the_results": {"notes": ["By their coarse meshes of k-points, the list's energies can be several meV off.", "The polarisation is averaged over about 0.1 eV, and is negative since it favours the minority spin.", "The crystal lies 39 meV per atom above another structure of this formula, one built by analogy with a form of CeCoGe, in space group P4/nmm.", "This is the lowest state found from 12 collinear starts. The list's distances and energies, per Co, are from rougher runs with fewer k-points, on the structure relaxed from parallel spins. With the two compared states relaxed and with the full k-points, the best other state lies 18.2 meV per Co higher. The list leaves out further states, from +31 up."]}}